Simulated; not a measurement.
{"formula": "V2Mn2Ga", "space_group": "Pm", "property": "altermagnetism and spin splitting", "method": {"name": "r²SCAN", "program": "dft", "known_error": "Its classing of a given order agreed with a second analysis for all 137 antiferromagnets in our tests, so it is as sure as the calculated order and structure."}, "notes": ["The remaining notes are on the crystal's structure and ground state.", "r²SCAN can give a metal moments that are too large, or that the real one lacks, and can choose the wrong order.", "r²SCAN's large moments on V or Mn made several metals' volumes over 5% too large in our tests."], "values": {"is_altermagnet": false, "largest_spin_moment_within_a_sphere_μB": 3.2}, "structure": {"cell": {"a": 4.986, "b": 4.255, "c": 6.55, "beta": 102.59}, "sites": [["V", "1a", 0, 0, 0], ["V", "1a", 0.1804, 0, 0.4214], ["V", "1b", 0.2841, 0.5, 0.1159], ["V", "1b", 0.6761, 0.5, 0.9095], ["Mn", "1a", 0.3904, 0, 0.8069], ["Mn", "1a", 0.7905, 0, 0.6099], ["Mn", "1b", 0.4907, 0.5, 0.5079], ["Mn", "1b", 0.9027, 0.5, 0.3037], ["Ga", "1a", 0.5916, 0, 0.2027], ["Ga", "1b", 0.0964, 0.5, 0.7129]], "relaxed_in": "r²SCAN", "starting_structure": "a calculated one from the Alexandria database"}, "ground_state": {"method": "r²SCAN", "program": "dft", "energy_above_hull_meV_per_atom": 29, "magnetic_order": "antiferromagnetic"}, "notes_on_the_results": {"notes": ["In the calculated order, spins are opposed in all of the Mn4–V3 pairs at 2.48 Å and in all of the Mn1–V2 pairs at 2.51 Å. An element's sites are numbered as they come in the structure. The real crystal's pattern can be another.", "It isn't an altermagnet, since a translation takes one spin's atoms to the other's, which makes the two spins' bands the same at every k-point. None of the orders that were searched is one."]}}